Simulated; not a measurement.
{"formula": "Gd2WO6", "space_group": "P2_12_12_1", "property": "surface energy and band edges", "of": {"face": "(0 1 0)", "termination": "Gd, with O at 0.60 Å beneath it as cut"}, "method": {"name": "r²SCAN on a slab, with HSE06 for the band edges that are marked so", "program": "dft", "known_error": "Magnets with a gap are untested, and on ten faces of other crystals ionisation energies were on average 0.8 eV too low in r²SCAN and 0.4 eV off in HSE06, and up to 1.7 and 1.1 too low."}, "notes": ["The slab was started in the crystal's magnetic order, and no other was tried at the face.", "The band edges are the crystal's own, and leave out the face's states in the gap.", "The moments are sizes, for each element's outermost atoms, however deep those lie. Each is within a sphere whose radius is about 0.4 of its atom's shortest bond, so a change in that bond at the face changes the value by that alone.", "The cut breaks 15.1 Gd–O (2.28 to 2.41 Å) bonds per nm², for the two new faces together.", "The slab's atoms weren't shaken in DFT, so any distortion that orders the orbitals at the face may have been missed. In our tests with a U on six faces whose ions have a choice of orbitals, shaking lowered two surface energies, by 12 and 23%.", "The slab is bare and stoichiometric. A learned potential (PET-OMat, with Tb for Gd) chose its cut and starting positions, from which r²SCAN relaxed it, with its middle held. A reconstruction may have been missed.", "The values leave out spin–orbit coupling.", "The remaining notes are on the crystal's structure and ground state.", "A real form can lie above another if it is made at high pressure or temperature. DFT can also misrank two forms, as r²SCAN puts rutile above anatase, and hcp Co above bcc.", "In a wide-gap oxide of Ti, V, Nb, Ta, Mo or W, the gap in r²SCAN is typically 0 to 15% below the measured edge of absorption, by our tests.", "r²SCAN can choose the wrong magnetic order, or give one to a crystal that really has none."], "caution": "Some of these results are doubtful; see the notes after them.", "structure": {"cell": {"a": 5.286, "b": 9.15, "c": 10.015}, "sites": [["Gd", "4a", 0.0218, 0.1037, 0.4648], ["Gd", "4a", 0.0342, 0.2194, 0.8711], ["W", "4a", 0.0405, 0.4954, 0.3482], ["O", "4a", 0.077, 0.8464, 0.0288], ["O", "4a", 0.1731, 0.9519, 0.2924], ["O", "4a", 0.1872, 0.6364, 0.8201], ["O", "4a", 0.1897, 0.6383, 0.2379], ["O", "4a", 0.226, 0.112, 0.0668], ["O", "4a", 0.2495, 0.5897, 0.492]], "relaxed_in": "r²SCAN", "starting_structure": "a calculated one from the Materials Project", "slab": {"atoms": 108, "thickness_A": 27.4, "surface_cell": {"a": 5.29, "b": 10.02, "gamma": 90.0}}}, "values": {"surface_energy_J_per_m2": 1.07, "ionisation_energy_eV": 6.97, "electron_affinity_eV": 3.17, "ionisation_energy_hse06_eV": 7.77, "electron_affinity_hse06_eV": 2.82, "gap_at_face_eV": 3.44, "filled_surface_states_above_valence_top_eV": 0.27, "empty_surface_states_below_conduction_bottom_eV": 0.1, "tensile_surface_stress_averaged_over_directions_N_per_m": -2.3, "outer_atoms_move_out_from_slab_middle_A": {"Gd": -1.32}, "moment_within_spheres_of_topmost_atoms_μB": {"Gd": 6.8}, "their_moment_within_spheres_in_the_crystal_μB": {"Gd": 6.87}}, "ground_state": {"method": "r²SCAN", "program": "dft", "energy_above_hull_meV_per_atom": 8, "magnetic_order": "antiferromagnetic", "kind_of_order_is_decided_in_this_method": false}, "notes_on_the_results": {"notes": ["Relaxing moves Gd atoms by up to 1.3 Å, so the values are of a face that has rearranged, and may no longer end as it was cut.", "The remaining notes are on the crystal's structure and ground state.", "The crystal lies 8 meV per atom above another structure of this formula, one built by analogy with a form of Sm₂WO₆, in space group P2/c.", "The magnetic order is undecided, since the lowest states are too close to rank with confidence."]}, "run_times": {"this_property": ["The learned potential PET-OMat, first guess at the structure, which DFT may not use (36 atoms): 12 s on 4 vCPUs (AMD EPYC).", "The learned potential PET-OMat, screening and relaxations of candidate slabs, 4 runs: from 1.7 min (at most 96 atoms, 1 face) to 9.0 min (at most 200 atoms, 8 faces) on 16 vCPUs, summing to 16 min.", "r²SCAN relaxation in a fixed cell, 8 runs (spin-polarised, cell with vacuum): from 2.5 min (72 atoms, 8 k-points, 8 steps) to 9.7 min (180 atoms, 4 k-points, 7 steps) on 16 vCPUs (AMD EPYC), summing to 42 min.", "r²SCAN single point, 15 runs (spin-polarised): from 25 s (36 atoms, 24 k-points) to 4.9 min (180 atoms, 4 k-points, cell with vacuum) on 16 vCPUs (AMD EPYC), summing to 28 min.", "r²SCAN single point with band energies, 6 runs (spin-polarised): from 21 s (36 atoms, 12 k-points, bands at 1 k-point) to 16 min (180 atoms, 4 k-points, bands at 14 k-points, cell with vacuum) on 16 vCPUs (AMD EPYC), summing to 47 min.", "HSE06 single point with band energies (36 atoms, 12 k-points, bands at 2 k-points, spin-polarised): 2.7 min on 16 vCPUs (AMD EPYC).", "HSE06 single point, 4 runs (spin-polarised, cell with vacuum): from 71 min (72 atoms, 6 k-points) to 3.3 h (108 atoms, 2 k-points) on 32 vCPUs, summing to 8.5 h.", "Together these used 310 vCPU-hours.", "These runs were for 4 cuts of its faces together."]}}